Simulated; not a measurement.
{"formula": "DyIrGe2", "space_group": "Immm", "property": "orbital make-up of the electronic states", "method": {"name": "r²SCAN, with Löwdin's projections of the states", "program": "our DFT code", "known_error": "In our tests on 61 crystals, our DFT code and VASP agreed within 0.05 eV on a centre and 1 point on a share nine times in ten, but another choice of orbitals often changes a share by 10 to 60% of itself, and typically moves a centre by 0.1 eV, or by 0.3 for an early metal's d and 0.7 for a metal's p."}, "notes": ["Our DFT code projects the states on free atoms' orbitals, made orthogonal by Löwdin's method, and our own script averages over energy, so counts and shares are approximate.", "A shell's centre is the mean energy of the middle 80% of its filled states, over all its element's atoms, and its marks are the means around their 10% and 90% points. Its count includes its share of the bonds, so a formally empty shell has one too.", "Energies are from the Fermi level, and states are counted down to −12 eV, or −17 for Dy 5d, Ge 4s and Ge 4p. A shell may have gaps between its marks, so its centre is a mean and needn't be a level. Weight in a distant band can pull a mark far out, and the centre too.", "Densities of states are of both spins, and are converged to about 5%, except beside narrow peaks and in dips. Those at the Fermi level are averaged over about 0.1 eV, so beside a steep edge they take in its tail.", "The rest of the states lies in shells that aren't named, such as most elements' outer s, or in no orbital, as between the atoms. Most metals' empty p shells aren't projected on, so their neighbours' counts and shares take in part of that weight.", "The d shell of Dy is wide enough to take in part of the neighbours' states, so its weight in the filled states and at the Fermi level can be too high.", "These states are calculated without spin–orbit coupling, which would split Ir 5d.", "The remaining notes are on the crystal's structure and ground state.", "Dy is calculated as trivalent, with its 4f electrons held in the core, so their moment and levels are left out. Its PAW file is pslibrary's, regenerated with an added f projector that was set by agreement with VASP.", "The ground state's values with spin–orbit coupling are our DFT code's without it, plus the changes that VASP finds in r²SCAN, since our DFT code can't add it with our PAW files that hold 4f electrons in the core."], "values": {"filled_shells": {"Dy 5d": {"electrons_per_atom": 2.2, "centre_eV": -2.94, "lower_mark_eV": -8.7, "upper_mark_eV": -0.5}, "Ir 5d": {"electrons_per_atom": 8.1, "centre_eV": -3.18, "lower_mark_eV": -5.4, "upper_mark_eV": -1.3}, "Ge 4s": {"electrons_per_atom": 1.4, "centre_eV": -9.08, "lower_mark_eV": -11.1, "upper_mark_eV": -3.9}, "Ge 4p": {"electrons_per_atom": 2.8, "centre_eV": -3.52, "lower_mark_eV": -7.2, "upper_mark_eV": -0.9}}, "states_at_the_fermi_level_per_eV_per_atom": 0.28, "mean_states_per_eV_per_atom_in_ranges_from_the_fermi_level": {"−1.5 to 0 eV": 0.52, "−0.3 to 0 eV": 0.33, "0 to 0.3 eV": 0.29, "0 to 1.5 eV": 0.27}, "shares_at_the_fermi_level_percent": {"Dy 5d": 33, "Ge 4p": 31, "Ir 5d": 26, "Ge 4s": 4, "the rest": 6}, "states_at_the_fermi_level_per_eV_per_atom_of_its_element": {"Dy 5d": 0.37, "Ir 5d": 0.29, "Ge 4s": 0.021, "Ge 4p": 0.18}}, "structure": {"cell": {"a": 4.252, "b": 8.828, "c": 16.055}, "sites": [["Dy", "4g", 0, 0.2395, 0], ["Dy", "4i", 0, 0, 0.2057], ["Ir", "8l", 0, 0.2486, 0.3549], ["Ge", "4i", 0, 0, 0.4227], ["Ge", "4j", 0.5, 0, 0.0766], ["Ge", "8l", 0, 0.3461, 0.2013]], "relaxed_in": "r²SCAN", "starting_structure": "a calculated one from the Materials Project"}, "ground_state": {"method": "r²SCAN", "program": "our DFT code", "energy_above_hull_meV_per_atom": 0, "magnetic_order_without_4f_moments": "none"}, "notes_on_the_results": {"notes": ["Within 1.5 eV of the Fermi level the density of states, per eV and atom and averaged over about 0.1 eV, is highest (0.71) at −0.90 eV. Within 1.5 eV of the Fermi level it is lowest (0.19) at +1.40 eV."]}, "run_times": {"this_property": ["Our DFT code, r²SCAN single point with density of states (16 atoms, 9×9×9 k-mesh, 16×16×16 k-mesh for the density of states): 2.3 min on 16 vCPUs (AMD EPYC)."]}}